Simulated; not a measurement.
{"formula": "Pd6PtAu5", "space_group": "Immm", "property": "Bader charges", "method": {"name": "r²SCAN, with Bader's analysis of the density", "program": "our DFT code", "known_error": "In our tests on over 100 crystals, our DFT code's and VASP's mean charges of an element differed by 0.01 e in the median, and by about 0.3 e at most, in perchlorates, where our DFT code's match a calculation with all the electrons."}, "notes": ["A Bader charge is not an oxidation state: in a salt it's usually smaller, and in an alloy it also counts how the atoms share the space.", "Our own script averages the atoms' charges, and gives any maximum of the density on a bond between two like atoms of a non-metal or metalloid to those atoms.", "Electrons between the atoms, as in an electride, count as an atom's unless the density has a maximum there.", "The values leave out spin–orbit coupling."], "values": {"mean_charges_e": {"Pd": 0.09, "Pt": -0.14, "Au": -0.08}, "mean_basin_volumes_Å3": {"Pd": 14.9, "Pt": 17.1, "Au": 17.0}}, "structure": {"cell": {"a": 4, "b": 7.93, "c": 12.088}, "sites": [["Pd", "4g", 0, 0.2451, 0], ["Pd", "8l", 0, 0.2518, 0.3342], ["Pt", "2b", 0, 0.5, 0.5], ["Au", "2c", 0.5, 0.5, 0], ["Au", "4i", 0, 0, 0.1664], ["Au", "4j", 0.5, 0, 0.334]], "relaxed_in": "r²SCAN", "starting_structure": "a calculated one from the Alexandria database"}, "ground_state": {"method": "r²SCAN", "program": "our DFT code", "energy_above_hull_meV_per_atom": 30, "magnetic_order": "none"}, "run_times": {"this_property": ["Our DFT code, r²SCAN single point with Bader charges (12 atoms, 432 k-points): 68 s on 4 vCPUs (Intel Xeon)."]}}